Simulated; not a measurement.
{"formula": "IrZn3", "space_group": "I4/mmm", "property": "electric field gradients and quadrupole couplings", "method": {"name": "r²SCAN", "program": "dft", "known_error": "These runs use's own PAW data, which differ from the ground state's."}, "notes": ["The gradients are for atoms at rest. Vzz is the tensor's principal value of largest size. A coupling is the size of eQVzz/h, for the isotope's tabulated quadrupole moment Q (Stone, IAEA, INDC(NDS)-0833, 2021). A site's number counts its element's sites in the structure's order.", "Spin–orbit coupling is left out, which can move the gradients at and beside Ir. In our tests it moved some heavy elements' by next to nothing, and Bi's in Bi₂Se₃ by over half."], "caution": "Some of these results are doubtful; see the notes after them.", "structure": {"cell": {"a": 3.785, "c": 15.154}, "sites": [["Ir", "4e", 0, 0, 0.1222], ["Zn", "4c", 0, 0.5, 0], ["Zn", "4d", 0, 0.5, 0.25], ["Zn", "4e", 0, 0, 0.3733]], "relaxed_in": "r²SCAN", "starting_structure": "a calculated one from the Alexandria database"}, "values": {"sites": {"Ir": {"Vzz_1e21_V_per_m2": -3.12, "asymmetry": 0.0, "Vzz_axis": "along c", "isotope": "191Ir", "quadrupole_coupling_size_MHz": 61.6, "highest_NQR_line_MHz": 30.8}, "Zn1": {"Vzz_1e21_V_per_m2": 6.88, "asymmetry": 0.18, "isotope": "67Zn", "quadrupole_coupling_size_MHz": 20.3, "highest_NQR_line_MHz": 6.05}, "Zn2": {"Vzz_1e21_V_per_m2": -3.41, "asymmetry": 0.0, "isotope": "67Zn", "quadrupole_coupling_size_MHz": 10.1, "highest_NQR_line_MHz": 3.02}, "Zn3": {"Vzz_1e21_V_per_m2": 7.04, "asymmetry": 0.0, "isotope": "67Zn", "quadrupole_coupling_size_MHz": 20.8, "highest_NQR_line_MHz": 6.23}}}, "ground_state": {"method": "r²SCAN", "program": "dft", "energy_above_hull_meV_per_atom": 10, "magnetic_order": "none"}, "notes_on_the_results": {"notes": ["By Löwdin's projections in the DFT code, Ir's d orbitals hold 8.65 electrons, and dxy + dx²−y² − (dxz + dyz)/2 − dz² is +0.03, with z along the axis of Vzz. These counts move charge from anions to cations, so they compare only between sites with like neighbours, and to about 0.03 electron. A positive imbalance makes Vzz more positive, but uneven p orbitals, which aren't counted, often outweigh it.", "The gradient at Ir is less sure than the known error says.", "At Zn1, Zn2 and Zn3, a coarser mesh of k-points may change the gradient by up to a quarter, or by 0.04 × 10²¹ V/m² where it is small."]}, "run_times": {"this_property": ["r²SCAN single point with electric field gradients (8 atoms, 3,888 k-points): 48 s on 4 vCPUs (Intel Xeon).", "r²SCAN single point with electric field gradients on a coarser k-mesh as a check (8 atoms, 1,728 k-points): 40 s on 4 vCPUs (Intel Xeon).", "r²SCAN single point (8 atoms, 800 k-points): 24 s on 4 vCPUs (Intel Xeon).", "Together these used 7.5 vCPU-minutes."]}}